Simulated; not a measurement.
{"formula": "CaC2O4N4H6", "space_group": "P2_1/c", "property": "refractive index and optical absorption", "method": {"name": "r²SCAN+rVV10 by independent particles, moved to HSE06's gap, without excitons, local fields, phonons or spin–orbit coupling", "program": "dft", "known_error": "In our tests on 54 crystals with direct gaps over 1.2 eV, it missed the refractive index measured below the gap by 3% on average, while Abbe numbers were about a quarter too high, and absorption near the edge was often only half the measured."}, "notes": ["Local fields, which are strong in a molecule or a molecular ion, would lower the index most along its bonds, and can halve the birefringence, though they hardly changed a carbonate's.", "The onsets share the error of HSE06's gap. In our tests on 19 crystals other than halides to which it gave over 6 eV, HSE06 missed the measured gap, mostly an edge of absorption, by 0.65 eV on average, and was usually too narrow.", "The remaining notes are on the crystal's structure and ground state.", "The gap in r²SCAN+rVV10 is typically 20 to 30% too narrow, by our tests."], "structure": {"cell": {"a": 8.025, "b": 9.604, "c": 9.183, "beta": 114.83}, "sites": [["Ca", "4e", 0.203, 0.0254, 0.1883], ["C", "4e", 0.0743, 0.2451, 0.3895], ["C", "4e", 0.4608, 0.7298, 0.6987], ["O", "4e", 0.0339, 0.1388, 0.9335], ["O", "4e", 0.0621, 0.2202, 0.2504], ["O", "4e", 0.4047, 0.6592, 0.7862], ["O", "4e", 0.4583, 0.1545, 0.2614], ["N", "4e", 0.1284, 0.1404, 0.5014], ["N", "4e", 0.2161, 0.0213, 0.4759], ["N", "4e", 0.3026, 0.5742, 0.4816], ["N", "4e", 0.4392, 0.6772, 0.5523], ["H", "4e", 0.1443, 0.1656, 0.6142], ["H", "4e", 0.1929, 0.6192, 0.3905], ["H", "4e", 0.1532, 0.5645, -0.0054], ["H", "4e", 0.3496, 0.0202, 0.5592], ["H", "4e", 0.3529, 0.4978, 0.4342], ["H", "4e", 0.4532, 0.7458, 0.4725]], "relaxed_in": "r²SCAN+rVV10", "starting_structure": "a measured one from the Crystallography Open Database"}, "values": {"refractive_index_at_long_wavelengths": 1.6, "electronic_permittivity": 2.57, "refractive_index_at_589_nm": 1.62, "refractive_index_at_589_nm_by_polarisation": {"perpendicular to the bc plane": 1.53, "along c": 1.66, "along b": 1.66}, "birefringence_at_long_wavelengths": 0.123, "birefringence_at_589_nm": 0.13, "abbe_number": 59, "onset_of_direct_absorption_at_1_per_μm_eV": 6.87, "onset_above_band_gap_eV": 0.46, "onset_of_direct_absorption_at_10_per_μm_eV": 7.28, "direct_absorption_at_589_nm_per_μm": 0, "efficiency_of_an_ideal_solar_cell_0.5_μm_thick_by_direct_absorption_percent": 0.0}, "ground_state": {"method": "r²SCAN+rVV10", "program": "dft", "energy_above_hull_meV_per_atom": 138, "magnetic_order": "none"}, "notes_on_the_results": {"notes": ["Every transition is moved up by 1.24 eV, which makes the least direct gap 6.47 eV, as in HSE06. The band gap in HSE06 is 6.41 eV, and without phonons nothing is absorbed between the two.", "The transition across r²SCAN+rVV10's least direct gap, at Γ, is forbidden or nearly so: its Kane energy 2|p|²/m is under 0.01 eV. The first transition at that point whose mean Kane energy is 1 eV or more lies 0.89 eV higher.", "Direct absorption that is under 1 per μm, but can still matter in a thick piece, begins at the least direct gap of 6.47 eV.", "Some polarisation reaches 1 per μm at 6.83 eV, and at 7.09 eV all of them do, a spread of 0.26 eV. The first polarisation lies at 20° from c and the last at 37° from a, 83° apart.", "Up to 13 eV, the mean ε₂, smoothed by 0.1 eV, has peaks of 2.7 at 8.5 eV and 2.1 at 12.4 eV."]}, "run_times": {"this_property": ["HSE06 single point with band energies (68 atoms, 8 k-points, bands at 4 k-points): 41 s on 16 vCPUs (AMD EPYC).", "r²SCAN+rVV10 single point with independent-particle optics (68 atoms, 36 k-points, 315 bands, k·p interpolation between the k-points): 79 s on 16 vCPUs (AMD EPYC).", "r²SCAN+rVV10 single point with independent-particle optics (68 atoms, 36 k-points, 1 k-point for the optics, 128 empty bands): 37 s on 16 vCPUs (AMD EPYC).", "Together these used 42 vCPU-minutes."]}}